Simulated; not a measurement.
{"formula": "ZrHTeI", "space_group": "R3m", "property": "effective masses", "method": {"name": "r²SCAN+rVV10 without spin–orbit coupling or phonons, as the bare bands' conductivity masses, averaged over each edge's carriers at 300 K", "program": "The DFT code and BoltzTraP2 26.3.1", "known_error": "In our tests against HSE06 with spin–orbit coupling, r²SCAN's mean masses were 8% off for the electrons of 12 semiconductors and 13% off for the holes of nine, which were mostly too light."}, "notes": ["A carrier's mass is the harmonic mean over directions.", "The distance to the next band is the least at one k-point, among the states within 0.1 eV of the edge.", "Spin–orbit coupling on its heavy atoms can change the masses markedly.", "Coordinates of k are in the reciprocal axes of the conventional cell.", "The remaining notes are on the crystal's structure and ground state.", "The gap in r²SCAN+rVV10 is typically 20 to 30% too narrow, by our tests.", "With spin–orbit coupling a gap in r²SCAN+rVV10 is usually too narrow, so it needn't be nearer the real one than the gap without."], "structure": {"cell": {"a": 3.769, "c": 22.45}, "sites": [["Zr", "3a", 0, 0, 0], ["H", "3a", 0, 0, 0.3356], ["Te", "3a", 0, 0, 0.5807], ["I", "3a", 0, 0, 0.7593]], "relaxed_in": "r²SCAN+rVV10", "starting_structure": "a calculated one from the Alexandria database"}, "values": {"electron_mass_mₑ": 0.71, "electron_masses_by_direction_mₑ": {"in the ab plane": 1.1, "along c": 0.43}, "electron_density_of_states_mass_mₑ": 3.0, "effective_density_of_conduction_states_at_300_K_per_cm3": 1.3e+20, "conduction_bottom_at": "near k = (0.16, 0.16, 0)", "distance_to_the_next_conduction_band_eV": 0.57, "hole_mass_mₑ": 0.67, "hole_masses_by_direction_mₑ": {"in the ab plane": 0.53, "along c": 1.4}, "hole_density_of_states_mass_mₑ": 2.6, "effective_density_of_valence_states_at_300_K_per_cm3": 1.1e+20, "valence_top_at": "near k = (0.09, 0, 1.36)", "distance_to_the_next_valence_band_eV": 0.33}, "ground_state": {"method": "r²SCAN+rVV10", "program": "dft", "energy_above_hull_meV_per_atom": 0, "magnetic_order": "none"}, "notes_on_the_results": {"notes": ["The valence band comes within 0.02 eV of its top at a point near k = (0.05, 0.05, 1.5) too."]}, "run_times": {"this_property": ["r²SCAN+rVV10 single point with band energies, 7 runs (4 atoms, 100 k-points): from 3 s (bands at 2 k-points) to 18 s (bands at 320 k-points) on 4 vCPUs (AMD EPYC), summing to 63 s.", "BoltzTraP2, band interpolation and Boltzmann transport (4 atoms, 4 bands, 663 irreducible k-points): 38 s on 4 vCPUs (Intel Xeon).", "Together these used 6.7 vCPU-minutes."]}}